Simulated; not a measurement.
{"formula": "Sr4SbNTe", "space_group": "Cmcm", "property": "band gap", "method": {"name": "HSE06, without phonons or spin–orbit coupling, but for the values that name the coupling", "program": "dft", "known_error": "In our tests on 150 semiconductors to which it gave 1 to 4 eV, HSE06 missed the measured gap by 0.3 eV on average, and was up to about 1 eV too narrow in ionic ones."}, "notes": ["The change that spin–orbit coupling makes to the gap is from HSE06 made self-consistent with it.", "In our tests on 16 gaps under 4 eV, HSE06 with the coupling was 0.2 eV narrower than measured on average, and it can be 1 eV narrower in an ionic crystal.", "Coordinates of k are in the reciprocal axes of the conventional cell."], "values": {"band_gap_eV": 1.17, "gap_type": "indirect", "valence_top_at": "Γ", "conduction_bottom_at": "zone-boundary point k = (0, 1, 0)", "least_direct_gap_eV": 1.36, "least_direct_gap_at": "zone-boundary point k = (0, 1, 0)", "band_gap_with_spin_orbit_eV": 1.1, "least_direct_gap_with_spin_orbit_eV": 1.33}, "structure": {"cell": {"a": 7.178, "b": 16.815, "c": 7.179}, "sites": [["Sr", "4c", 0, 0.0883, 0.25], ["Sr", "4c", 0, 0.4061, 0.25], ["Sr", "8d", 0.25, 0.25, 0], ["Sb", "4c", 0, 0.89, 0.25], ["N", "4c", 0, 0.253, 0.25], ["Te", "4c", 0, 0.6083, 0.25]], "relaxed_in": "r²SCAN+rVV10", "starting_structure": "a calculated one from the Alexandria database"}, "ground_state": {"method": "r²SCAN+rVV10", "program": "dft", "energy_above_hull_meV_per_atom": 26, "band_gap_eV": 0.69, "band_gap_with_spin_orbit_eV": 0.66, "magnetic_order": "none"}, "run_times": {"this_property": ["HSE06 single point (14 atoms, 36 k-points): 23 s on 16 vCPUs (AMD EPYC).", "HSE06 single point with band energies (14 atoms, 15 k-points, bands at 1 k-point): 19 s on 16 vCPUs (AMD EPYC).", "HSE06+SOC single point with band energies (14 atoms, 15 k-points, bands at 1 k-point): 98 s on 32 vCPUs (AMD EPYC).", "Together these used 63 vCPU-minutes."]}}